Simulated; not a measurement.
{"formula": "Ti4Ni15Zn", "space_group": "P4/mmm", "property": "magnetic ground state among collinear orders", "method": {"name": "r²SCAN", "program": "dft", "known_error": "On metals of V to Ni other than oxides and halides in our tests, it told rightly whether a magnet has a net moment or is an antiferromagnet in 82 of 96, made strong magnets' net moments 14% too large on average, and gave moments to 13 of 22 that have no magnetic order. Its competing phases and elements may have used any of our builds. Put on one zero, their energies agreed within 0.13 meV per atom in nine of ten, but about one magnetic run in fifty ended in another state."}, "notes": ["The moments are spins alone, and a site's is that within a sphere whose radius is about 0.4 of its atom's shortest bond.", "A label such as Ti1 counts that element's sites, in the structure's order.", "Moments that are too large can reverse the polarisation's sign, as they do in iron.", "In our tests r²SCAN made most magnetic metals' net moments too large, a few by over half. A weak moment can be several times too large, and even a large one may not be real."], "caution": "Some of these results are doubtful; see the notes after them.", "values": {"magnetic_order": "ferromagnetic", "kind_of_order_is_decided_in_this_method": false, "net_moment_μB_per_formula_unit": 1.08, "magnetisation_T": 0.056, "site_moments_μB": {"Ti1": -0.07, "Ni1": 0.5, "Ni5": 0.23}, "spin_polarisation_at_fermi_level_percent": -64, "list_of_orders": [{"order": "spins opposed in none of the Ni1–Ni1 pairs at 3.57 Å and all of the Ni5–Ni5 pairs at 14.27 Å", "energy_meV_per_magnetic_atom": -0.1}, {"order": "parallel spins", "energy_meV_per_magnetic_atom": 0}, {"order": "spins opposed in half of the Ni1–Ni1 pairs at 3.57 Å (0.2 μB on only 1/5 of the Ni)", "energy_meV_per_magnetic_atom": 73}]}, "structure": {"cell": {"a": 3.567, "c": 17.76}, "sites": [["Ti", "2g", 0, 0, 0.1958], ["Ti", "2g", 0, 0, 0.3989], ["Ni", "1c", 0.5, 0.5, 0], ["Ni", "2e", 0, 0.5, 0.5], ["Ni", "2h", 0.5, 0.5, 0.1993], ["Ni", "2h", 0.5, 0.5, 0.3999], ["Ni", "4i", 0, 0.5, 0.0984], ["Ni", "4i", 0, 0.5, 0.2994], ["Zn", "1a", 0, 0, 0]], "relaxed_in": "r²SCAN", "starting_structure": "a calculated one from the Alexandria database"}, "ground_state": {"method": "r²SCAN", "program": "dft", "energy_above_hull_meV_per_atom": 1}, "notes_on_the_results": {"notes": ["By their coarse meshes of k-points, the list's energies can be several meV off.", "The polarisation is averaged over about 0.1 eV, and is negative since it favours the minority spin.", "The magnetic order is undecided, since the lowest states are too close to rank with confidence. One of them has opposed spins and no net moment, and the values are for another.", "No state is clearly lower than this one, of those found from 16 collinear starts. The list's distances and energies, per magnetic atom, are from rougher runs with fewer k-points, on the structure relaxed from parallel spins. With the full k-points, and relaxed only where that promised a gain, the best other state lies 0.4 meV per magnetic atom lower. That is so slight that parallel spins are shown by convention. The list leaves out the state without moments, which lies at +86. The atoms that count as magnetic here are 7% of the Ni."]}}